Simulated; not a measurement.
{"formula": "ScZrRu", "space_group": "Ima2", "property": "relaxed structure and formation energy", "method": {"name": "r²SCAN", "program": "dft", "known_error": "On alloys and other crystals with few anions or none in our tests, it missed measured formation enthalpies by 0.05 eV per atom and volumes by 1.5% on average. Its competing phases and elements may have used any of our builds. Put on one zero, their energies agreed within 0.13 meV per atom in nine of ten, but about one magnetic run in fifty ended in another state."}, "notes": ["A learned potential took the relaxation's first steps, and DFT finished it. No distortion of lower symmetry was looked for, except any that an order of spins or orbitals brings, so the crystal may be unstable against one.", "The hull is built from a list of measured and predicted phases of these elements, in the same method. Most of those were relaxed by a learned potential and then loosely by DFT, which in a few left the potential's cell as it was.", "In our tests the cohesive energies of 22 transition metals missed by 0.4 eV per atom on average, and a compound carries its elements' errors in proportion.", "The states at the Fermi level are averaged over about 0.1 eV.", "The formation energy is relative to hcp Sc (ferromagnetic in r²SCAN, unlike the real metal; the moments lower that metal by about 40 meV per Sc atom), ω-Zr (lower in r²SCAN than its usual form) and hcp Ru.", "Our list of phases has no other structure of this formula, so none was compared."], "values": {"formation_energy_eV_per_atom": -0.404, "energy_above_hull_meV_per_atom": 97, "cohesive_energy_eV_per_atom": 5.74, "band_gap_eV": 0.0, "states_at_fermi_level_per_eV_per_atom": 0.97, "unenhanced_sommerfeld_coefficient_mJ_per_K2_per_mol_of_atoms": 2.3, "density_g_per_cm3": 6.57, "volume_Å3_per_atom": 19.98, "magnetic_order": "none", "dimensions_of_bonding": 3, "is_polar": true, "nearest_neighbours_Å": {"Zr–Ru": 2.71, "Sc–Ru": 2.75}, "neighbours": {"Sc": "4 Ru (2 at 2.75 and 2 at 2.83 Å), 7 Zr at 3.20 to 3.73 Å and 2 Sc at 3.30 Å [2 more Sc at 3.72 Å]", "Zr": "4 Ru (2 at 2.71 and 2 at 2.78 Å), 7 Sc at 3.20 to 3.73 Å and 2 Zr at 3.26 Å", "Ru": "4 Zr (2 at 2.71 and 2 at 2.78 Å), 4 Sc (2 at 2.75 and 2 at 2.83 Å) and 2 Ru at 2.98 Å"}, "lowest_mixture_of_other_formulas": [{"formula": "Sc2Ru", "space_group": "I4/mmm", "share_of_atoms": 0.419, "formation_energy_eV_per_atom": -0.506, "structure_is_from": "OQMD"}, {"formula": "ScZr5Ru6", "space_group": "Cmmm", "share_of_atoms": 0.387, "formation_energy_eV_per_atom": -0.735, "structure_is_from": "Alexandria"}, {"formula": "ScZr8", "space_group": "P6/mmm", "share_of_atoms": 0.194, "formation_energy_eV_per_atom": -0.02, "structure_is_by_analogy": true}], "energy_above_that_mixture_meV_per_atom": 97}, "structure": {"cell": {"a": 5.97, "b": 6.371, "c": 6.305}, "sites": [["Sc", "4b", 0.25, 0.1745, 0], ["Zr", "4b", 0.25, 0.6848, 0.1451], ["Ru", "4a", 0, 0, 0.338]], "relaxed_in": "r²SCAN", "before_relaxation": {"source": "a calculated one from the Alexandria database", "space_group": "Ima2", "cell": {"a": 5.988, "b": 6.394, "c": 6.332}, "sites": [["Sc", "4b", 0.25, 0.1742, 0], ["Zr", "4b", 0.25, 0.684, 0.1456], ["Ru", "4a", 0, 0, 0.3355]]}}, "notes_on_the_results": {"notes": ["No lower state came from starting with parallel or opposed spins."]}, "run_times": {"relaxation_and_ground_state": ["The learned potential PET-MAD, first guess at the structure, which DFT may not use (6 atoms): 12 s on 4 vCPUs (Intel Xeon).", "r²SCAN single point, 13 runs: from 17 s (6 atoms, 72 k-points, spin-polarised) to 55 s (12 atoms, 128 k-points, spin-polarised, light settings) on 4 vCPUs (Intel Xeon), summing to 6.8 min.", "r²SCAN single point, 3 runs (spin-polarised, light settings): from 15 s (6 atoms, 256 k-points) to 59 s (12 atoms, 128 k-points) on 16 vCPUs (Intel Xeon), summing to 97 s.", "r²SCAN relaxation (6 atoms, 7×7×7 k-mesh, 5 steps): 32 s on 4 vCPUs (Intel Xeon).", "r²SCAN single point with band energies (6 atoms, 432 k-points, bands at 280 k-points): 16 s on 16 vCPUs (Intel Xeon).", "Together these used 60 vCPU-minutes."]}}